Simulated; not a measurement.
{"subject": "Diffusion of F as an interstitial, or on a site beside an interstitial N atom, along the Σ3 (112)[1-10] symmetric tilt boundary of TiN (rock salt)", "series": ["Interstitials diffusing along the Σ3 (112)[1-10] symmetric tilt boundary of TiN (rock salt), in which the moving element changes", "Diffusion of F as an interstitial, or on a site beside an interstitial N atom, along grain boundaries of TiN (rock salt), in which the boundary changes"], "method": "Plane-wave PAW r²SCAN in our DFT code, at a cutoff of 570 eV, with no spin–orbit coupling, zero-point energy, tunnelling or entropy. The periodic cell has 240 sites and one defect, 9.5 Å from its images. Its size is fixed, as are the atoms at its second boundary, 13.4 Å away. The perfect crystal's cell has 128 sites, and meshes that are about as dense. A learned potential proposed the defect's forms and the hops between them, some of several atoms at once, within about 4.5 Å of the boundary. An optimiser of ours then relaxed on r²SCAN's forces the forms that might be lowest, and the forms and saddles of the lowest routes, aiming at 0.03 eV/Å, on 4 k-points and with a Gaussian smearing of 0.25 eV. Those runs had no spin. It passed by those of the host's hops that the potential, corrected by the case's DFT results, put about 0.3 eV or more under their route's top. Hops in which atoms pass from site to site in a ring round the cell were left out. Each relaxed hop was traced from end to end, in steps that move no atom by more than about 1 Å, so a short one may have no points but its ends and its top. No frequencies were calculated. Each energy is a single point on 24 k-points, with a search for lower electronic states, extrapolated from a smearing of 0.15 eV. There the program solves a few k-points and interpolates to the rest, and the search's trials take a coarser mesh. The other methods are such single points on r²SCAN's deciding structures, on 24 k-points, scaled to their own volume of TiN: PBEsol (510 eV, lengths × 0.9931) and RPBE (510 eV, lengths × 1.01). Lengths, charges and moments are r²SCAN's. A route is a chain of hops that carries F on without end, at least partly along the named direction, and its migration barrier is its highest point over that defect's lowest form. A guest and its vacancy or extra atom travel together, within about half the cell's width, so routes on which they part are left out. Of the host's atoms only N was sent from site to site, so forms and routes with antisites weren't sought, though any that turned up count. They could raise or lower the barrier. Each migration barrier counts from the lowest state in its own cell, so where the boundary binds the mover it can have a higher one than the crystal and still carry more.", "known_errors": "In random cases without a gap, a second search, twice as hard and on another potential, changed the easiest direction's value by 0.03 eV on average (2% of the mean value), and by over 0.1 eV in 4 of 32, and the other direction's by 0.02 eV on average (1% of the mean value), and by over 0.1 eV in 3 of 32. In tests, mostly of metals' grain boundaries, a new search in a cell of about twice the area changed the easiest direction's value by 0.15 eV on average (8% of the mean value), and by over 0.1 eV in 7 of 12, and the other direction's by 0.13 eV on average (6% of the mean value), and by over 0.1 eV in 3 of 11. One ordered boundary or interface at 0 K isn't a real one, which is more disordered and has many routes.", "lab_check": "Too few measurements could be compared to pass or fail our migration barriers in conducting compounds. The mean error of r²SCAN was 1.56 eV for 3 loosely measured activation energies of guests in films of TiN (205% of their size, with all of ours too high). Such measurements disagree widely, and a film may have open gaps between its grains.", "clean_boundary": {"method": "r²SCAN", "crystal": "rock salt", "sigma": 3, "disorientation_deg": 60.0, "energy_J_m2": 2.389, "excess_volume_A": 0.42, "roomiest_hole_radius_A": 1.92, "roomiest_hole_radius_in_the_bulk_A": 1.83, "repeat_in_coincidence_cells": 1, "found_by": "A search of 555 trials on interatomic potentials, ranked by the learned PET-MAD, varied the grains' slide, the boundary's number of atoms and its repeat, at the crystal's composition. r²SCAN relaxed the lowest candidates, and this is the lowest of those that ended soundly, or the simplest that ties with it."}, "in_the_perfect_crystal": [{"defect": "F as an interstitial, or on a site beside an interstitial N atom", "searched": {"PET-MAD": {"starts": 48, "forms": 5, "paths": 99}, "r²SCAN": {"forms": 2, "paths": 5, "further_tops_looked_at": 5}}, "forms": [{"form": "A", "F": {"neighbours_A": {"Ti": [1.97, 1.97, 1.97, 1.98], "N": [2.12, 2.12, 2.12, 2.12]}, "next_atom_beyond_those_A": 3.51, "Voronoi_volume_A3": 7.4, "from_the_nearest_N_site_A": 1.83, "Bader_charge_e": -0.77}, "over_the_lowest_form_eV": {"r²SCAN": 0.0}}], "main_hops": [{"hop": 1, "between_forms": ["A", "A"], "atoms_that_move_A": [["F", 2.11]], "F_at_the_top": {"neighbours_A": {"Ti": [1.87, 1.87], "N": [1.95, 2.13]}, "next_atom_beyond_those_A": 2.39, "Voronoi_volume_A3": 8.6, "Bader_charge_e": -0.78}, "top_over_its_two_ends_eV": {"r²SCAN": [1.14, 1.14]}, "top_over_the_lowest_form_eV": {"r²SCAN": 1.14}}], "lowest_route_in_any_direction": {"hops_in_a_repeat": 2, "repeat_A": 3.0, "highest_hop": 1, "migration_barrier_eV": {"r²SCAN": 1.14, "PBEsol": 1.18, "RPBE": 0.94}}}], "at_the_boundary": [{"defect": "F as an interstitial, or on a site beside an interstitial N atom", "searched": {"PET-MAD": {"starts": 140, "forms": 48, "paths": 538}, "r²SCAN": {"forms": 10, "paths": 7, "further_tops_looked_at": 3}}, "forms": [{"form": "A", "F": {"height_A": 0.0, "neighbours_A": {"Ti": [2.01, 2.01, 2.07, 2.07]}, "next_atom_beyond_those_A": 2.52, "Voronoi_volume_A3": 9.5, "from_the_nearest_N_site_A": 2.43, "Bader_charge_e": -0.81}, "over_the_lowest_form_eV": {"r²SCAN": 0.0}}, {"form": "B", "F": {"height_A": 0.0, "neighbours_A": {"Ti": [2.29, 2.3, 2.42, 2.42, 2.6, 2.6], "N": [2.8]}, "next_atom_beyond_those_A": 2.91, "Voronoi_volume_A3": 14.0, "from_the_nearest_N_site_A": 0.04, "Bader_charge_e": -0.88}, "N_atom_farthest_off_a_site": {"height_A": 0.0, "neighbours_A": {"Ti": [1.88, 1.88, 1.92, 1.98]}, "next_atom_beyond_those_A": 2.53, "Voronoi_volume_A3": 9.0, "from_the_nearest_N_site_A": 2.37}, "F_to_that_A": 2.8, "host_atoms_well_off_their_sites": 1, "over_the_lowest_form_eV": {"r²SCAN": 1.59}}, {"form": "C", "F": {"height_A": 0.0, "neighbours_A": {"Ti": [2.02, 2.02, 2.11, 2.15]}, "next_atom_beyond_those_A": 2.56, "Voronoi_volume_A3": 10.0, "from_the_nearest_N_site_A": 2.37, "Bader_charge_e": -0.81}, "host_atoms_well_off_their_sites": 1, "over_the_lowest_form_eV": {"r²SCAN": 2.5}}], "main_hops": [{"hop": 1, "between_forms": ["A", "A"], "atoms_that_move_A": [["F", 2.99]], "F_at_the_top": {"height_A": 0.0, "neighbours_A": {"Ti": [1.89, 2.34, 2.34, 2.34, 2.34], "N": [2.24, 2.24, 2.38]}, "next_atom_beyond_those_A": 3.1, "Voronoi_volume_A3": 10.9, "Bader_charge_e": -0.83}, "top_over_its_two_ends_eV": {"r²SCAN": [2.53, 2.53]}, "top_over_the_lowest_form_eV": {"r²SCAN": 2.53}}, {"hop": 2, "between_forms": ["C", "B"], "atoms_that_move_A": [["F", 2.81]], "F_at_the_top": {"height_A": 0.0, "neighbours_A": {"Ti": [1.9, 1.9]}, "next_atom_beyond_those_A": 2.28, "Voronoi_volume_A3": 11.9, "Bader_charge_e": -0.84}, "top_over_its_two_ends_eV": {"r²SCAN": [1.88, 2.79]}, "top_over_the_lowest_form_eV": {"r²SCAN": 4.39}}], "lowest_route_along_[1-10]": {"hops_in_a_repeat": 1, "repeat_A": {"[1-10]": 2.99, "[11-1]": 0.0}, "highest_hop": 1, "migration_barrier_eV": {"r²SCAN": 2.53, "PBEsol": 2.35, "RPBE": 2.15}}, "lowest_route_along_[11-1]": {"hops_in_a_repeat": 9, "repeat_A": {"[1-10]": 2.99, "[11-1]": 7.33}, "highest_hop": 2, "migration_barrier_eV": {"r²SCAN": 4.39, "PBEsol": 4.32, "RPBE": 3.67}}}], "result": {"in the perfect crystal": {"migration_barrier_eV": {"r²SCAN": 1.14, "PBEsol": 1.18, "RPBE": 0.94}}, "along [1-10]": {"migration_barrier_eV": {"r²SCAN": 2.53, "PBEsol": 2.35, "RPBE": 2.15}}, "along [11-1]": {"migration_barrier_eV": {"r²SCAN": 4.39, "PBEsol": 4.32, "RPBE": 3.67}}, "segregation_energy_eV_negative_if_bound": {"r²SCAN": -5.82, "PBEsol": -5.67, "RPBE": -5.42}, "easiest_top_over_the_lowest_state_in_the_perfect_crystal_eV": {"r²SCAN": -3.3, "PBEsol": -3.33, "RPBE": -3.27}, "easiest_direction_less_the_perfect_crystal_eV": {"r²SCAN": 1.38, "PBEsol": 1.17, "RPBE": 1.21}, "agreement": "The methods agree on the sign. In r²SCAN, PBEsol and RPBE the migration barrier is higher along the boundary. They span 0.21 eV, or 15% of the largest.", "with_the_segregation_energy_counted": {"about": "That difference plus the segregation energy is the change in the activation energy of the flux that this defect carries, while it's dilute and in equilibrium with the perfect crystal. A strongly bound one soon fills its sites, and then gains less. Another defect may carry more.", "easiest_direction_less_the_perfect_crystal_eV": {"r²SCAN": -4.44, "PBEsol": -4.51, "RPBE": -4.21}, "agreement": "The methods agree on the sign. In r²SCAN, PBEsol and RPBE that flux has a lower activation energy along the boundary. They span 0.30 eV, or 7% of the largest."}, "second_code": "On the same structures and the relaxations' k-points, r²SCAN gives the easiest route a migration barrier of 2.52 eV in our DFT code and 2.52 eV in VASP, 0% apart.", "log10_rates": {"about": "The common logarithm of (kT/h) exp(−E/kT), per second, with that migration barrier as E. The prefactor is assumed, and entropies and correlation are left out, so it may be off by a few powers of ten. It's for a defect that is already there.", "at_100_C": {"easiest direction": {"r²SCAN": -21.3, "PBEsol": -18.8, "RPBE": -16.1, "spread": 5.2}, "perfect crystal": {"r²SCAN": -2.5, "PBEsol": -3.0, "RPBE": 0.2, "spread": 3.2}}, "at_400_C": {"easiest direction": {"r²SCAN": -5.8, "PBEsol": -4.4, "RPBE": -2.9, "spread": 2.9}, "perfect crystal": {"r²SCAN": 4.6, "PBEsol": 4.3, "RPBE": 6.1, "spread": 1.8}}}}, "structures": {"of": "F as an interstitial, or on a site beside an interstitial N atom, at the boundary, relaxed in r²SCAN", "cell_A": [[5.9852, 7.3304, 0.0], [-5.9852, 7.3304, 0.0], [0.0, 0.0, 26.7566]], "boundary_at_z_A": 13.38, "symbols": "Ti Ti Ti Ti Ti Ti Ti Ti Ti Ti Ti Ti Ti Ti Ti Ti Ti Ti Ti Ti N N N N N N N N N N N N N N N N N N N N Ti Ti Ti Ti Ti Ti Ti Ti Ti Ti Ti Ti Ti Ti Ti Ti Ti Ti Ti Ti Ti Ti Ti Ti Ti Ti Ti Ti Ti Ti Ti Ti Ti Ti Ti Ti Ti Ti Ti Ti Ti Ti Ti Ti Ti Ti Ti Ti Ti Ti Ti Ti Ti Ti Ti Ti Ti Ti Ti Ti Ti Ti Ti Ti Ti Ti Ti Ti Ti Ti Ti Ti Ti Ti Ti Ti Ti Ti Ti Ti Ti Ti Ti Ti Ti Ti Ti Ti Ti Ti Ti Ti Ti Ti Ti Ti Ti Ti Ti Ti N N N N N N N N N N N N N N N N N N N N N N N N N N N N N N N N N N N N N N N N N N N N N N N N N N N N N N N N N N N N N N N N N N N N N N N N N N N N N N N N N N N N N N N N N N N N N N N N N N N N F", "lowest_form_A": [[-2.24, 11.2, 0.0], [-0.75, 8.59, 1.25], [-2.24, 13.46, 1.82], [-2.24, 13.46, 24.94], [-0.75, 8.59, 25.5], [0.75, 3.87, 0.0], [2.24, 1.26, 1.25], [0.75, 6.13, 1.82], [0.75, 6.13, 24.94], [2.24, 1.26, 25.5], [0.75, 11.2, 0.0], [2.24, 8.59, 1.25], [0.75, 13.46, 1.82], [0.75, 13.46, 24.94], [2.24, 8.59, 25.5], [3.74, 11.2, 0.0], [5.24, 8.59, 1.25], [3.74, 13.46, 1.82], [3.74, 13.46, 24.94], [5.24, 8.59, 25.5], [-2.24, 7.58, 0.0], [-0.75, 12.22, 1.2], [-2.24, 9.83, 1.9], [-2.24, 9.83, 24.85], [-0.75, 12.22, 25.56], [0.75, 0.25, 0.0], [2.24, 4.88, 1.2], [0.75, 2.5, 1.9], [0.75, 2.5, 24.85], [2.24, 4.88, 25.56], [0.75, 7.58, 0.0], [2.24, 12.22, 1.2], [0.75, 9.83, 1.9], [0.75, 9.83, 24.85], [2.24, 12.22, 25.56], [3.74, 7.58, 0.0], [5.24, 12.22, 1.2], [3.74, 9.83, 1.9], [3.74, 9.83, 24.85], [5.24, 12.22, 25.56], [-0.75, 11.0, 2.78], [-2.24, 8.56, 3.69], [-0.75, 13.46, 4.48], [-2.24, 11.0, 5.4], [-0.75, 8.56, 6.24], [-2.25, 13.43, 7.09], [-0.75, 10.99, 7.94], [-2.24, 8.53, 8.86], [-0.74, 13.44, 9.63], [-2.25, 10.99, 10.55], [-0.76, 8.49, 11.52], [-2.24, 13.49, 12.07], [-0.67, 10.62, 13.38], [-2.24, 13.49, 14.69], [-0.76, 8.5, 15.24], [-2.25, 10.99, 16.21], [-0.74, 13.44, 17.12], [-2.24, 8.53, 17.9], [-0.75, 10.99, 18.82], [-2.25, 13.43, 19.66], [-0.75, 8.57, 20.51], [-2.24, 11.0, 21.36], [-0.75, 13.46, 22.28], [-2.24, 8.56, 23.07], [-0.75, 11.0, 23.98], [2.25, 3.67, 2.78], [0.75, 1.23, 3.69], [2.24, 6.13, 4.48], [0.75, 3.67, 5.4], [2.24, 1.24, 6.24], [0.74, 6.09, 7.1], [2.25, 3.66, 7.94], [0.75, 1.2, 8.86], [2.23, 6.1, 9.63], [0.74, 3.66, 10.55], [2.25, 1.16, 11.52], [0.77, 6.06, 12.11], [2.17, 3.29, 13.38], [0.77, 6.06, 14.64], [2.25, 1.17, 15.24], [0.74, 3.66, 16.2], [2.23, 6.1, 17.12], [0.75, 1.2, 17.9], [2.25, 3.66, 18.82], [0.74, 6.1, 19.66], [2.25, 1.24, 20.51], [0.75, 3.67, 21.36], [2.24, 6.13, 22.28], [0.75, 1.23, 23.07], [2.25, 3.67, 23.98], [2.25, 11.0, 2.78], [0.75, 8.56, 3.69], [2.24, 13.46, 4.48], [0.75, 11.0, 5.4], [2.25, 8.56, 6.24], [0.75, 13.42, 7.1], [2.24, 10.99, 7.95], [0.74, 8.53, 8.86], [2.25, 13.43, 9.67], [0.75, 10.99, 10.55], [2.24, 8.55, 11.49], [0.73, 13.39, 12.11], [2.25, 10.77, 13.38], [0.73, 13.39, 14.64], [2.24, 8.55, 15.26], [0.75, 10.99, 16.2], [2.25, 13.43, 17.09], [0.74, 8.53, 17.9], [2.24, 10.99, 18.81], [0.75, 13.42, 19.66], [2.25, 8.56, 20.52], [0.75, 11.0, 21.36], [2.24, 13.46, 22.27], [0.75, 8.56, 23.07], [2.25, 11.0, 23.98], [5.24, 11.0, 2.78], [3.74, 8.56, 3.69], [5.24, 13.46, 4.48], [3.74, 11.0, 5.4], [5.24, 8.56, 6.24], [3.74, 13.42, 7.1], [5.24, 10.99, 7.95], [3.74, 8.54, 8.86], [5.23, 13.43, 9.67], [3.74, 10.99, 10.58], [5.24, 8.55, 11.5], [3.74, 13.39, 12.12], [5.23, 10.77, 13.38], [3.74, 13.39, 14.63], [5.24, 8.55, 15.26], [3.74, 10.99, 16.18], [5.23, 13.43, 17.09], [3.74, 8.54, 17.89], [5.24, 10.99, 18.81], [3.74, 13.42, 19.66], [5.24, 8.56, 20.52], [3.74, 11.0, 21.36], [5.24, 13.46, 22.27], [3.74, 8.56, 23.07], [5.24, 11.0, 23.98], [-0.75, 14.65, 2.79], [-2.24, 12.24, 3.64], [-0.75, 9.78, 4.54], [-2.24, 14.66, 5.38], [-0.75, 12.22, 6.22], [-2.24, 9.76, 7.12], [-0.75, 7.33, 7.96], [-2.24, 12.21, 8.8], [-0.75, 9.74, 9.7], [-2.24, 7.32, 10.56], [-0.75, 12.19, 11.37], [-2.24, 9.74, 12.14], [-2.24, 9.74, 14.62], [-0.74, 12.19, 15.39], [-2.24, 7.32, 16.2], [-0.75, 9.74, 17.05], [-2.24, 12.21, 17.96], [-0.75, 7.33, 18.8], [-2.24, 9.76, 19.64], [-0.75, 12.23, 20.54], [-2.24, 14.66, 21.37], [-0.75, 9.78, 22.22], [-2.24, 12.24, 23.12], [-0.75, 14.65, 23.96], [2.24, 7.32, 2.79], [0.75, 4.91, 3.64], [2.24, 2.45, 4.54], [0.75, 7.33, 5.39], [2.24, 4.89, 6.22], [0.75, 2.43, 7.12], [2.24, -0.0, 7.96], [0.75, 4.88, 8.81], [2.24, 2.41, 9.7], [0.74, 0.0, 10.55], [2.24, 4.86, 11.37], [0.75, 2.44, 12.16], [2.26, 7.03, 13.38], [0.75, 2.44, 14.59], [2.24, 4.86, 15.39], [0.74, 0.0, 16.2], [2.24, 2.41, 17.05], [0.75, 4.88, 17.95], [2.24, -0.0, 18.8], [0.75, 2.43, 19.64], [2.24, 4.89, 20.54], [0.75, 7.33, 21.37], [2.24, 2.45, 22.22], [0.75, 4.91, 23.12], [2.24, 7.32, 23.96], [2.24, 14.65, 2.79], [0.75, 12.24, 3.64], [2.24, 9.78, 4.54], [0.75, 14.66, 5.39], [2.25, 12.22, 6.22], [0.75, 9.76, 7.12], [2.24, 7.34, 7.94], [0.75, 12.21, 8.81], [2.24, 9.75, 9.71], [0.75, 7.33, 10.55], [2.24, 12.15, 11.46], [0.74, 9.77, 12.16], [2.24, 14.38, 13.38], [0.74, 9.77, 14.59], [2.24, 12.16, 15.3], [0.75, 7.33, 16.2], [2.24, 9.75, 17.05], [0.75, 12.21, 17.95], [2.24, 7.34, 18.81], [0.75, 9.76, 19.64], [2.25, 12.22, 20.53], [0.75, 14.66, 21.37], [2.24, 9.78, 22.22], [0.75, 12.24, 23.12], [2.24, 14.65, 23.96], [5.24, 14.65, 2.79], [3.74, 12.24, 3.64], [5.24, 9.78, 4.54], [3.74, 14.66, 5.39], [5.24, 12.22, 6.23], [3.74, 9.77, 7.11], [5.24, 7.34, 7.94], [3.74, 12.2, 8.81], [5.24, 9.75, 9.71], [3.74, 7.36, 10.52], [5.24, 12.15, 11.46], [3.74, 9.77, 12.16], [5.24, 14.37, 13.38], [3.74, 9.77, 14.59], [5.24, 12.16, 15.3], [3.74, 7.36, 16.24], [5.24, 9.75, 17.05], [3.74, 12.21, 17.94], [5.24, 7.34, 18.81], [3.74, 9.77, 19.64], [5.24, 12.22, 20.53], [3.74, 14.66, 21.37], [5.24, 9.78, 22.22], [3.74, 12.24, 23.12], [5.24, 14.65, 23.96], [-0.76, 14.36, 13.38], [-2.24, 11.97, 13.38]], "top_of_the_easiest_route_A": [[-2.24, 11.2, 0.0], [-0.75, 8.59, 1.25], [-2.24, 13.46, 1.82], [-2.24, 13.46, 24.94], [-0.75, 8.59, 25.5], [0.75, 3.87, 0.0], [2.24, 1.26, 1.25], [0.75, 6.13, 1.82], [0.75, 6.13, 24.94], [2.24, 1.26, 25.5], [0.75, 11.2, 0.0], [2.24, 8.59, 1.25], [0.75, 13.46, 1.82], [0.75, 13.46, 24.94], [2.24, 8.59, 25.5], [3.74, 11.2, 0.0], [5.24, 8.59, 1.25], [3.74, 13.46, 1.82], [3.74, 13.46, 24.94], [5.24, 8.59, 25.5], [-2.24, 7.58, 0.0], [-0.75, 12.22, 1.2], [-2.24, 9.83, 1.9], [-2.24, 9.83, 24.85], [-0.75, 12.22, 25.56], [0.75, 0.25, 0.0], [2.24, 4.88, 1.2], [0.75, 2.5, 1.9], [0.75, 2.5, 24.85], [2.24, 4.88, 25.56], [0.75, 7.58, 0.0], [2.24, 12.22, 1.2], [0.75, 9.83, 1.9], [0.75, 9.83, 24.85], [2.24, 12.22, 25.56], [3.74, 7.58, 0.0], [5.24, 12.22, 1.2], [3.74, 9.83, 1.9], [3.74, 9.83, 24.85], [5.24, 12.22, 25.56], [-0.75, 11.0, 2.78], [-2.24, 8.56, 3.68], [-0.75, 13.46, 4.47], [-2.24, 11.0, 5.39], [-0.75, 8.56, 6.24], [-2.25, 13.43, 7.08], [-0.75, 10.99, 7.93], [-2.26, 8.52, 8.84], [-0.75, 13.46, 9.57], [-2.24, 11.0, 10.54], [-0.75, 8.48, 11.39], [-2.2, 13.44, 12.08], [-0.75, 10.25, 13.38], [-2.2, 13.44, 14.67], [-0.75, 8.48, 15.37], [-2.24, 11.0, 16.22], [-0.75, 13.45, 17.18], [-2.26, 8.52, 17.92], [-0.75, 10.99, 18.83], [-2.26, 13.43, 19.68], [-0.75, 8.56, 20.52], [-2.24, 11.0, 21.36], [-0.75, 13.46, 22.28], [-2.24, 8.56, 23.07], [-0.75, 11.0, 23.98], [2.24, 3.67, 2.78], [0.75, 1.23, 3.68], [2.24, 6.13, 4.48], [0.75, 3.67, 5.4], [2.24, 1.24, 6.23], [0.75, 6.09, 7.1], [2.24, 3.66, 7.94], [0.75, 1.21, 8.86], [2.24, 6.1, 9.66], [0.76, 3.66, 10.57], [2.24, 1.19, 11.5], [0.76, 6.07, 12.12], [2.18, 3.39, 13.38], [0.76, 6.07, 14.63], [2.24, 1.19, 15.25], [0.76, 3.66, 16.18], [2.24, 6.1, 17.1], [0.75, 1.21, 17.9], [2.24, 3.66, 18.82], [0.75, 6.09, 19.66], [2.24, 1.24, 20.52], [0.75, 3.67, 21.36], [2.24, 6.13, 22.28], [0.75, 1.23, 23.07], [2.25, 3.67, 23.98], [2.25, 11.0, 2.78], [0.75, 8.56, 3.69], [2.25, 13.46, 4.48], [0.75, 11.0, 5.39], [2.25, 8.57, 6.23], [0.76, 13.43, 7.08], [2.24, 10.99, 7.94], [0.76, 8.52, 8.84], [2.25, 13.43, 9.66], [0.74, 11.0, 10.54], [2.24, 8.52, 11.5], [0.71, 13.44, 12.08], [2.31, 10.72, 13.38], [0.71, 13.44, 14.67], [2.24, 8.52, 15.26], [0.74, 11.0, 16.22], [2.25, 13.43, 17.1], [0.76, 8.52, 17.92], [2.24, 10.99, 18.82], [0.75, 13.43, 19.68], [2.25, 8.57, 20.52], [0.75, 11.0, 21.36], [2.25, 13.46, 22.28], [0.75, 8.56, 23.07], [2.25, 11.0, 23.98], [5.24, 11.0, 2.77], [3.74, 8.56, 3.68], [5.24, 13.46, 4.48], [3.74, 11.0, 5.4], [5.24, 8.56, 6.24], [3.74, 13.42, 7.1], [5.24, 11.0, 7.95], [3.74, 8.54, 8.86], [5.24, 13.43, 9.66], [3.73, 10.99, 10.57], [5.24, 8.57, 11.55], [3.73, 13.4, 12.12], [5.24, 10.81, 13.38], [3.73, 13.4, 14.63], [5.24, 8.57, 15.21], [3.73, 10.99, 16.18], [5.24, 13.43, 17.09], [3.74, 8.54, 17.9], [5.24, 11.0, 18.8], [3.74, 13.42, 19.66], [5.24, 8.56, 20.52], [3.74, 11.0, 21.36], [5.24, 13.46, 22.28], [3.74, 8.56, 23.07], [5.24, 11.01, 23.98], [-0.75, 14.65, 2.79], [-2.24, 12.24, 3.64], [-0.75, 9.78, 4.53], [-2.25, 14.66, 5.38], [-0.75, 12.23, 6.21], [-2.25, 9.76, 7.11], [-0.75, 7.32, 7.95], [-2.25, 12.21, 8.78], [-0.75, 9.74, 9.68], [-2.26, 7.32, 10.54], [-0.75, 12.25, 11.14], [-2.26, 9.74, 12.13], [-2.26, 9.74, 14.62], [-0.75, 12.25, 15.62], [-2.26, 7.32, 16.22], [-0.75, 9.74, 17.08], [-2.25, 12.21, 17.98], [-0.75, 7.32, 18.8], [-2.25, 9.76, 19.65], [-0.75, 12.23, 20.54], [-2.25, 14.66, 21.38], [-0.75, 9.78, 22.22], [-2.24, 12.24, 23.12], [-0.75, 14.65, 23.97], [2.24, 7.32, 2.79], [0.75, 4.91, 3.64], [2.24, 2.45, 4.53], [0.75, 7.33, 5.39], [2.24, 4.89, 6.22], [0.75, 2.44, 7.11], [2.24, -0.0, 7.95], [0.75, 4.87, 8.81], [2.24, 2.42, 9.7], [0.74, 0.01, 10.55], [2.28, 4.82, 11.48], [0.75, 2.44, 12.17], [2.25, 7.05, 13.38], [0.75, 2.44, 14.59], [2.28, 4.82, 15.28], [0.74, 0.01, 16.21], [2.24, 2.42, 17.06], [0.75, 4.87, 17.95], [2.24, -0.0, 18.81], [0.75, 2.44, 19.64], [2.24, 4.89, 20.54], [0.75, 7.33, 21.37], [2.24, 2.45, 22.22], [0.75, 4.91, 23.12], [2.24, 7.32, 23.97], [2.24, 14.65, 2.79], [0.75, 12.24, 3.64], [2.24, 9.78, 4.53], [0.75, 14.66, 5.38], [2.25, 12.22, 6.22], [0.75, 9.76, 7.11], [2.25, 7.33, 7.95], [0.76, 12.21, 8.78], [2.24, 9.75, 9.7], [0.76, 7.32, 10.54], [2.21, 12.16, 11.48], [0.76, 9.74, 12.14], [2.23, 14.38, 13.38], [0.76, 9.74, 14.62], [2.21, 12.16, 15.28], [0.76, 7.32, 16.22], [2.24, 9.75, 17.06], [0.76, 12.21, 17.98], [2.25, 7.33, 18.81], [0.75, 9.76, 19.65], [2.25, 12.22, 20.54], [0.75, 14.66, 21.38], [2.24, 9.78, 22.22], [0.75, 12.24, 23.12], [2.24, 14.65, 23.97], [5.24, 14.65, 2.79], [3.74, 12.24, 3.64], [5.24, 9.79, 4.53], [3.74, 14.66, 5.39], [5.24, 12.22, 6.22], [3.74, 9.77, 7.11], [5.24, 7.35, 7.92], [3.74, 12.2, 8.81], [5.24, 9.76, 9.71], [3.75, 7.34, 10.55], [5.24, 12.16, 11.46], [3.74, 9.78, 12.17], [5.24, 14.37, 13.38], [3.74, 9.77, 14.59], [5.24, 12.16, 15.3], [3.75, 7.34, 16.21], [5.24, 9.76, 17.05], [3.74, 12.2, 17.95], [5.24, 7.35, 18.84], [3.74, 9.77, 19.64], [5.24, 12.22, 20.53], [3.74, 14.66, 21.37], [5.24, 9.79, 22.23], [3.74, 12.24, 23.12], [5.24, 14.65, 23.97], [-0.75, 14.52, 13.38], [-0.75, 12.14, 13.38]]}, "run_times": ["search for forms and paths on the learned potential PET-MAD (241 atoms): 13,428 s on 16 vCPUs (AMD EPYC).", "force constants on the learned potential PET-MAD, from which DFT's optimiser starts, 6 runs (241 atoms): 66 to 475 s each on 8 vCPUs (AMD EPYC, Intel Xeon).", "r²SCAN relaxations of forms, paths and saddles in our DFT code, 6 runs (241 atoms): 21 to 139 s each on one H100.", "search for forms and paths on the learned potential PET-MAD, 16 runs (129 to 241 atoms): 3 to 3,453 s each on 8 vCPUs (AMD EPYC, Intel Xeon).", "r²SCAN single point, with a search for lower electronic states, in our DFT code, 9 runs (128 to 241 atoms): 30 to 84 s each on one H100.", "PBEsol stresses of the perfect crystal, for its lattice, in our DFT code (2 atoms): 5 s on 16 vCPUs (AMD EPYC).", "PBEsol single point, with a search for lower electronic states, in our DFT code, 6 runs (129 to 241 atoms): 21 to 47 s each on one H100.", "RPBE stresses of the perfect crystal, for its lattice, in our DFT code (2 atoms): 5 s on 16 vCPUs (AMD EPYC).", "RPBE single point, with a search for lower electronic states, in our DFT code, 6 runs (129 to 241 atoms): 20 to 43 s each on one H100.", "r²SCAN relaxations of forms, paths and saddles in our DFT code, 11 runs (129 atoms): 244 to 1,804 s each on 8 vCPUs (AMD EPYC 9755).", "PBEsol single point, with a search for lower electronic states, in our DFT code (128 atoms): 163 s on 16 vCPUs (AMD EPYC).", "RPBE single point, with a search for lower electronic states, in our DFT code (128 atoms): 169 s on 16 vCPUs (AMD EPYC)."]}